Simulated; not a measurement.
{"material": "amorphous Zn₀.₈Ti₀.₂O₁.₂ on GaN", "family": "amorphous insulators on GaN and silicon carbide", "design": {"channel": "GaN", "host": "Zn", "guest": "Ti", "share": 0.2, "nitrogen": 0}, "what": "one periodic stack of amorphous Zn₀.₈Ti₀.₂O₁.₂ and GaN(0001), with two interfaces", "formula": "Ga120Ti12Zn48H18N120O81", "method": "Quenched from the melt with the learned potential PET-MAD, and partly relaxed in r²SCAN with the channel's inner planes held. The barriers use this stack's line-up, HSE06 edges for the channel, and dielectric-dependent PBE0 edges for the vibrating glass. The channel is two mirrored halves, whose backs are capped with hydrogen and face each other across a gap.", "check_against_measurements": {"summary": "Barriers for holes were compared with 18 photoemission values from three groups, mostly of simple oxides on GaN. A change of insulator within one group's values was 0.63 eV off, against 1.03 eV for predicting no change, but among the metal oxides alone it was hardly better than predicting no change. Barriers for electrons failed the same check (1.6 eV off, no better than no change), and oxynitrides, the interface's own dipole and the other properties are unchecked.", "properties": {"barrier for holes": {"bar": "missed, with an error in a change of 0.63 eV, where 0.5 was allowed and predicting no change gives 1.03", "least_change_taken_as_resolved": "0.65 eV"}}, "failed": {"barrier for electrons": "an error in a change of 1.63 eV, against a bar of 0.50 and 1.60 for predicting no change"}}, "known_limit": "Against 12 measured cases on GaN and SiC, ten of this method's conduction edges were within about 0.8 eV, as often high as low. MgO's was about 3 eV too low, and that of an oxide of Al and Ti 1.5 eV too high. So a change in the barrier for electrons between insulators was no better than predicting none.", "caveats": ["By our own rule, a cell is partly crystallised if its cations' strongest Bragg peak is over half a perfect crystal's. Glassy ones have 0.15 to 0.4 of it, and some lie between.", "The hybrid's gaps of these glasses can miss those of real films by about 2 eV either way. Silica's is 9.9 eV against a measured 8.9 (Afanas'ev and Stesmans, 2000), and MgO's barriers on GaN are 2.3 eV for holes and 0.1 for electrons, against a measured 1.2 and 2.8 (Supardan and colleagues, 2019)."], "against_photoemission": "This very pair wasn't compared. In the check's ZnO on GaN, the barrier for holes is 0.71 eV below one group's measured value. This design may miss by another amount.", "quench_ps": 14.4, "partly_crystallised": false, "strongest_bragg_peak_of_the_cations": 0.405, "barriers_ev": {"electrons": 0.238, "holes": 0.571}, "r2scan_gap_at_one_k_point_ev": 2.062, "largest_force_left_ev_angstrom": 0.375, "structure_from_learned_potential": {"lattice_angstrom": [[9.567, 5.524, 0.0], [-9.567, 5.524, 0.0], [0.0, 0.0, 48.172]], "sites_fractional": [["Ga", 0.0055, 0.5079, 0.5823], ["Ga", 0.1734, 0.8402, 0.5824], ["Ga", 0.0045, 0.0058, 0.5833], ["Ga", 0.1721, 0.3388, 0.582], ["Ga", 0.3392, 0.6711, 0.5825], ["Ga", 0.3392, 0.17, 0.5829], ["Ga", 0.5004, 0.5013, 0.5807], ["Ga", 0.6705, 0.8359, 0.5825], ["Ga", 0.5088, 0.0073, 0.5817], ["Ga", 0.6708, 0.3366, 0.5811], ["Ga", 0.8364, 0.6681, 0.5818], ["Ga", 0.8377, 0.176, 0.5805], ["N", 0.1735, 0.6741, 0.5692], ["N", 0.3395, 0.0046, 0.5692], ["N", 0.1706, 0.1697, 0.5698], ["N", 0.3357, 0.5044, 0.5684], ["N", 0.5055, 0.8376, 0.5693], ["N", 0.5027, 0.3357, 0.5686], ["N", 0.6696, 0.6697, 0.569], ["N", 0.8376, 0.0045, 0.5699], ["N", 0.671, 0.1717, 0.5675], ["N", 0.8374, 0.5035, 0.5686], ["N", 0.0043, 0.8389, 0.5699], ["N", 0.0069, 0.3409, 0.5687], ["Ga", 0.1677, 0.6676, 0.5287], ["Ga", 0.3341, 0.0006, 0.5286], ["Ga", 0.1672, 0.1669, 0.5289], ["Ga", 0.3333, 0.5006, 0.5282], ["Ga", 0.5006, 0.8337, 0.5287], ["Ga", 0.5001, 0.3332, 0.5283], ["Ga", 0.6671, 0.6672, 0.5284], ["Ga", 0.834, 0.0003, 0.5288], ["Ga", 0.6669, 0.1671, 0.5277], ["Ga", 0.834, 0.5003, 0.5283], ["Ga", 0.0008, 0.8343, 0.5288], ["Ga", 0.0012, 0.3347, 0.5284], ["N", 0.0, 0.5, 0.5152], ["N", 0.1667, 0.8333, 0.5152], ["N", 0.0, 0.0, 0.5152], ["N", 0.1667, 0.3333, 0.5152], ["N", 0.3333, 0.6667, 0.5152], ["N", 0.3333, 0.1667, 0.5152], ["N", 0.5, 0.5, 0.5152], ["N", 0.6667, 0.8333, 0.5152], ["N", 0.5, 0.0, 0.5152], ["N", 0.6667, 0.3333, 0.5152], ["N", 0.8333, 0.6667, 0.5152], ["N", 0.8333, 0.1667, 0.5152], ["Ga", 0.0, 0.5, 0.4746], ["Ga", 0.1667, 0.8333, 0.4746], ["Ga", 0.0, 0.0, 0.4746], ["Ga", 0.1667, 0.3333, 0.4746], ["Ga", 0.3333, 0.6667, 0.4746], ["Ga", 0.3333, 0.1667, 0.4746], ["Ga", 0.5, 0.5, 0.4746], ["Ga", 0.6667, 0.8333, 0.4746], ["Ga", 0.5, 0.0, 0.4746], ["Ga", 0.6667, 0.3333, 0.4746], ["Ga", 0.8333, 0.6667, 0.4746], ["Ga", 0.8333, 0.1667, 0.4746], ["N", 0.1667, 0.6667, 0.4613], ["N", 0.3333, 1.0, 0.4613], ["N", 0.1667, 0.1667, 0.4613], ["N", 0.3333, 0.5, 0.4613], ["N", 0.5, 0.8333, 0.4613], ["N", 0.5, 0.3333, 0.4613], ["N", 0.6667, 0.6667, 0.4613], ["N", 0.8333, 1.0, 0.4613], ["N", 0.6667, 0.1667, 0.4613], ["N", 0.8333, 0.5, 0.4613], ["N", 0.0, 0.8333, 0.4613], ["N", 1.0, 0.3333, 0.4613], ["Ga", 0.1667, 0.6667, 0.4207], ["Ga", 0.3333, 1.0, 0.4207], ["Ga", 0.1667, 0.1667, 0.4207], ["Ga", 0.3333, 0.5, 0.4207], ["Ga", 0.5, 0.8333, 0.4207], ["Ga", 0.5, 0.3333, 0.4207], ["Ga", 0.6667, 0.6667, 0.4207], ["Ga", 0.8333, 1.0, 0.4207], ["Ga", 0.6667, 0.1667, 0.4207], ["Ga", 0.8333, 0.5, 0.4207], ["Ga", 0.0, 0.8333, 0.4207], ["Ga", 1.0, 0.3333, 0.4207], ["N", 0.0, 0.5, 0.4074], ["N", 0.1667, 0.8333, 0.4074], ["N", 0.0, 0.0, 0.4074], ["N", 0.1667, 0.3333, 0.4074], ["N", 0.3333, 0.6667, 0.4074], ["N", 0.3333, 0.1667, 0.4074], ["N", 0.5, 0.5, 0.4074], ["N", 0.6667, 0.8333, 0.4074], ["N", 0.5, 0.0, 0.4074], ["N", 0.6667, 0.3333, 0.4074], ["N", 0.8333, 0.6667, 0.4074], ["N", 0.8333, 0.1667, 0.4074], ["Ga", 0.0, 0.5, 0.3668], ["Ga", 0.1667, 0.8333, 0.3668], ["Ga", 0.0, 0.0, 0.3668], ["Ga", 0.1667, 0.3333, 0.3668], ["Ga", 0.3333, 0.6667, 0.3668], ["Ga", 0.3333, 0.1667, 0.3668], ["Ga", 0.5, 0.5, 0.3668], ["Ga", 0.6667, 0.8333, 0.3668], ["Ga", 0.5, 0.0, 0.3668], ["Ga", 0.6667, 0.3333, 0.3668], ["Ga", 0.8333, 0.6667, 0.3668], ["Ga", 0.8333, 0.1667, 0.3668], ["N", 0.1667, 0.6667, 0.3535], ["N", 0.3333, 1.0, 0.3535], ["N", 0.1667, 0.1667, 0.3535], ["N", 0.3333, 0.5, 0.3535], ["N", 0.5, 0.8333, 0.3535], ["N", 0.5, 0.3333, 0.3535], ["N", 0.6667, 0.6667, 0.3535], ["N", 0.8333, 1.0, 0.3535], ["N", 0.6667, 0.1667, 0.3535], ["N", 0.8333, 0.5, 0.3535], ["N", 0.0, 0.8333, 0.3535], ["N", 1.0, 0.3333, 0.3535], ["H", 0.3333, 1.0, 0.3323], ["H", 0.1667, 0.1667, 0.3323], ["H", 0.3333, 0.5, 0.3323], ["H", 0.5, 0.8333, 0.3323], ["H", 0.6667, 0.6667, 0.3323], ["H", 0.6667, 0.1667, 0.3323], ["H", 0.8333, 0.5, 0.3323], ["H", 0.0, 0.8333, 0.3323], ["H", 1.0, 0.3333, 0.3323], ["Ga", 0.0045, 0.5052, 0.0015], ["Ga", 0.1675, 0.8349, 0.0013], ["Ga", 0.9975, 0.0018, 0.9998], ["Ga", 0.1661, 0.337, 0.9989], ["Ga", 0.3327, 0.6672, 0.9998], ["Ga", 0.3328, 0.1668, 0.9982], ["Ga", 0.4975, 0.4995, 0.0001], ["Ga", 0.6675, 0.8335, 0.9996], ["Ga", 0.501, 0.004, 0.9997], ["Ga", 0.6651, 0.3349, 0.9983], ["Ga", 0.8317, 0.6675, 0.0015], ["Ga", 0.8344, 0.1683, 0.0014], ["N", 0.1694, 0.6703, 0.0143], ["N", 0.3335, 0.0027, 0.013], ["N", 0.1668, 0.1691, 0.0119], ["N", 0.3311, 0.5003, 0.0133], ["N", 0.5004, 0.8352, 0.0127], ["N", 0.4988, 0.331, 0.0128], ["N", 0.6652, 0.6666, 0.0135], ["N", 0.8322, 0.0003, 0.0136], ["N", 0.6677, 0.1705, 0.0129], ["N", 0.8324, 0.4997, 0.013], ["N", 0.9986, 0.8362, 0.0135], ["N", 0.0021, 0.3369, 0.0138], ["Ga", 0.1676, 0.6672, 0.0544], ["Ga", 0.3338, 0.001, 0.0536], ["Ga", 0.1673, 0.1674, 0.0531], ["Ga", 0.3328, 0.4999, 0.0537], ["Ga", 0.5001, 0.8336, 0.0534], ["Ga", 0.4999, 0.3326, 0.0533], ["Ga", 0.6661, 0.6667, 0.0539], ["Ga", 0.8331, 0.9996, 0.054], ["Ga", 0.6667, 0.1675, 0.0536], ["Ga", 0.8327, 0.4992, 0.0538], ["Ga", 0.9999, 0.834, 0.054], ["Ga", 0.001, 0.3339, 0.0541], ["N", 0.0, 0.5, 0.0672], ["N", 0.1667, 0.8333, 0.0672], ["N", 0.0, 0.0, 0.0672], ["N", 0.1667, 0.3333, 0.0672], ["N", 0.3333, 0.6667, 0.0672], ["N", 0.3333, 0.1667, 0.0672], ["N", 0.5, 0.5, 0.0672], ["N", 0.6667, 0.8333, 0.0672], ["N", 0.5, 0.0, 0.0672], ["N", 0.6667, 0.3333, 0.0672], ["N", 0.8333, 0.6667, 0.0672], ["N", 0.8333, 0.1667, 0.0672], ["Ga", 0.0, 0.5, 0.1078], ["Ga", 0.1667, 0.8333, 0.1078], ["Ga", 0.0, 0.0, 0.1078], ["Ga", 0.1667, 0.3333, 0.1078], ["Ga", 0.3333, 0.6667, 0.1078], ["Ga", 0.3333, 0.1667, 0.1078], ["Ga", 0.5, 0.5, 0.1078], ["Ga", 0.6667, 0.8333, 0.1078], ["Ga", 0.5, 0.0, 0.1078], ["Ga", 0.6667, 0.3333, 0.1078], ["Ga", 0.8333, 0.6667, 0.1078], ["Ga", 0.8333, 0.1667, 0.1078], ["N", 0.1667, 0.6667, 0.1211], ["N", 0.3333, 1.0, 0.1211], ["N", 0.1667, 0.1667, 0.1211], ["N", 0.3333, 0.5, 0.1211], ["N", 0.5, 0.8333, 0.1211], ["N", 0.5, 0.3333, 0.1211], ["N", 0.6667, 0.6667, 0.1211], ["N", 0.8333, 1.0, 0.1211], ["N", 0.6667, 0.1667, 0.1211], ["N", 0.8333, 0.5, 0.1211], ["N", 0.0, 0.8333, 0.1211], ["N", 1.0, 0.3333, 0.1211], ["Ga", 0.1667, 0.6667, 0.1617], ["Ga", 0.3333, 1.0, 0.1617], ["Ga", 0.1667, 0.1667, 0.1617], ["Ga", 0.3333, 0.5, 0.1617], ["Ga", 0.5, 0.8333, 0.1617], ["Ga", 0.5, 0.3333, 0.1617], ["Ga", 0.6667, 0.6667, 0.1617], ["Ga", 0.8333, 1.0, 0.1617], ["Ga", 0.6667, 0.1667, 0.1617], ["Ga", 0.8333, 0.5, 0.1617], ["Ga", 0.0, 0.8333, 0.1617], ["Ga", 1.0, 0.3333, 0.1617], ["N", 0.0, 0.5, 0.175], ["N", 0.1667, 0.8333, 0.175], ["N", 0.0, 0.0, 0.175], ["N", 0.1667, 0.3333, 0.175], ["N", 0.3333, 0.6667, 0.175], ["N", 0.3333, 0.1667, 0.175], ["N", 0.5, 0.5, 0.175], ["N", 0.6667, 0.8333, 0.175], ["N", 0.5, 0.0, 0.175], ["N", 0.6667, 0.3333, 0.175], ["N", 0.8333, 0.6667, 0.175], ["N", 0.8333, 0.1667, 0.175], ["Ga", 0.0, 0.5, 0.2157], ["Ga", 0.1667, 0.8333, 0.2157], ["Ga", 0.0, 0.0, 0.2157], ["Ga", 0.1667, 0.3333, 0.2157], ["Ga", 0.3333, 0.6667, 0.2157], ["Ga", 0.3333, 0.1667, 0.2157], ["Ga", 0.5, 0.5, 0.2157], ["Ga", 0.6667, 0.8333, 0.2157], ["Ga", 0.5, 0.0, 0.2157], ["Ga", 0.6667, 0.3333, 0.2157], ["Ga", 0.8333, 0.6667, 0.2157], ["Ga", 0.8333, 0.1667, 0.2157], ["N", 0.1667, 0.6667, 0.2289], ["N", 0.3333, 1.0, 0.2289], ["N", 0.1667, 0.1667, 0.2289], ["N", 0.3333, 0.5, 0.2289], ["N", 0.5, 0.8333, 0.2289], ["N", 0.5, 0.3333, 0.2289], ["N", 0.6667, 0.6667, 0.2289], ["N", 0.8333, 1.0, 0.2289], ["N", 0.6667, 0.1667, 0.2289], ["N", 0.8333, 0.5, 0.2289], ["N", 0.0, 0.8333, 0.2289], ["N", 1.0, 0.3333, 0.2289], ["H", 0.3333, 1.0, 0.2501], ["H", 0.1667, 0.1667, 0.2501], ["H", 0.3333, 0.5, 0.2501], ["H", 0.5, 0.8333, 0.2501], ["H", 0.6667, 0.6667, 0.2501], ["H", 0.6667, 0.1667, 0.2501], ["H", 0.8333, 0.5, 0.2501], ["H", 0.0, 0.8333, 0.2501], ["H", 1.0, 0.3333, 0.2501], ["O", 0.9115, 0.1844, 0.76], ["Ti", 0.703, 0.9731, 0.6961], ["Zn", 0.1503, 0.0054, 0.9405], ["O", 0.327, 0.1562, 0.9587], ["Ti", 0.9916, 0.1716, 0.9398], ["O", 0.8334, 0.6632, 0.9622], ["Zn", 0.1806, 0.5216, 0.9424], ["O", 0.9582, 0.7318, 0.6706], ["O", 0.0313, 0.5052, 0.7732], ["Zn", 0.0047, 0.8375, 0.6364], ["O", 0.4261, 0.3312, 0.7905], ["Zn", 0.2077, 0.3437, 0.6929], ["O", 0.847, 0.3229, 0.8718], ["O", 0.3708, 0.5349, 0.6804], ["O", 0.8636, 0.9626, 0.7014], ["O", 0.6642, 0.3255, 0.6192], ["Ti", 0.8385, 0.1489, 0.8876], ["O", 0.9027, 0.5268, 0.9194], ["O", 0.6116, 0.3634, 0.852], ["Zn", 0.0711, 0.6841, 0.6959], ["O", 0.7344, 0.6938, 0.9098], ["Zn", 0.9001, 0.742, 0.8869], ["Zn", 0.9524, 0.056, 0.7365], ["O", 0.3344, 0.6714, 0.9612], ["O", 0.9174, 0.4995, 0.7143], ["Ti", 0.0629, 0.364, 0.7583], ["Zn", 0.0106, 0.3584, 0.6356], ["Zn", 0.4761, 0.2373, 0.7581], ["Zn", 0.6617, 0.6587, 0.6361], ["Zn", 0.8001, 0.8538, 0.9352], ["O", 0.6722, 0.043, 0.8721], ["O", 0.1434, 0.8266, 0.9634], ["Zn", 0.4199, 0.2139, 0.6957], ["Zn", 0.4255, 0.938, 0.7245], ["O", 0.169, 0.5467, 0.9011], ["Zn", 0.1948, 0.9833, 0.7411], ["O", 0.0592, 0.8017, 0.7262], ["Zn", 0.9984, 0.7303, 0.8314], ["Zn", 0.648, 0.5167, 0.9408], ["O", 0.3412, 0.1671, 0.6216], ["O", 0.0341, 0.2928, 0.6709], ["Zn", 0.8173, 0.4367, 0.7855], ["O", 0.153, 0.595, 0.6749], ["O", 0.1069, 0.469, 0.8418], ["O", 0.9454, 0.2975, 0.9159], ["O", 0.4872, 0.4295, 0.9113], ["Zn", 0.4648, 0.295, 0.8844], ["O", 0.8366, 0.6727, 0.6201], ["O", 0.1031, 0.3894, 0.7214], ["Zn", 0.3637, 0.0092, 0.6404], ["Zn", 0.5538, 0.6061, 0.8929], ["Ti", 0.9829, 0.4786, 0.892], ["O", 0.2029, 0.3695, 0.7775], ["Zn", 0.1855, 0.6859, 0.6376], ["Zn", 0.5327, 0.7375, 0.8312], ["O", 0.963, 0.8512, 0.8536], ["Zn", 0.403, 0.5016, 0.7891], ["Zn", 0.1842, 0.1815, 0.6399], ["Ti", 0.7943, 0.991, 0.7916], ["O", 0.7114, 0.6802, 0.7172], ["Zn", 0.5076, 0.3424, 0.6403], ["O", 0.8668, 0.192, 0.9637], ["Zn", 0.6312, 0.1352, 0.813], ["O", 0.1449, 0.1288, 0.7399], ["O", 0.3513, 0.675, 0.6213], ["O", 0.4748, 0.1443, 0.9021], ["O", 0.5217, 0.1763, 0.6641], ["Ti", 0.6787, 0.2031, 0.6454], ["O", 0.8102, 0.197, 0.7088], ["O", 0.4603, 0.0831, 0.8314], ["O", 0.4888, 0.4825, 0.963], ["Zn", 0.3347, 0.3331, 0.9412], ["O", 0.9892, 0.0146, 0.9606], ["O", 0.9499, 0.1137, 0.8112], ["Zn", 0.8471, 0.3516, 0.9475], ["O", 0.0185, 0.526, 0.9629], ["O", 0.8563, 0.0348, 0.9152], ["O", 0.5056, 0.0075, 0.9613], ["O", 0.6779, 0.8361, 0.6221], ["O", 0.1788, 0.8516, 0.6215], ["O", 0.5678, 0.6222, 0.7689], ["O", 0.3144, 0.7432, 0.72], ["Zn", 0.2306, 0.2044, 0.7756], ["O", 0.5303, 0.0225, 0.6199], ["Zn", 0.9793, 0.2817, 0.8306], ["O", 0.1607, 0.3416, 0.9591], ["O", 0.0296, 0.826, 0.9183], ["Zn", 0.0077, 0.6368, 0.7492], ["O", 0.1642, 0.7676, 0.8127], ["O", 0.1785, 0.3421, 0.6208], ["O", 0.8157, 0.5881, 0.7602], ["O", 0.3152, 0.2484, 0.8575], ["O", 0.4612, 0.652, 0.867], ["O", 0.5337, 0.3762, 0.7197], ["O", 0.3584, 0.8507, 0.6637], ["Ti", 0.3471, 0.7029, 0.6866], ["Zn", 0.525, 0.0834, 0.8705], ["Zn", 0.3407, 0.5053, 0.6392], ["O", 0.8253, 0.3617, 0.6634], ["O", 0.7168, 0.8687, 0.8213], ["Zn", 0.4987, 0.1562, 0.9416], ["O", 0.5599, 0.8058, 0.6812], ["O", 0.6771, 0.2923, 0.76], ["O", 0.2903, 0.0571, 0.7779], ["O", 0.935, 0.5865, 0.8678], ["Zn", 0.2984, 0.9548, 0.8084], ["O", 0.6408, 0.5156, 0.6629], ["Zn", 0.1851, 0.6053, 0.8102], ["Ti", 0.9918, 0.6889, 0.9443], ["O", 0.8406, 0.5566, 0.8173], ["O", 0.807, 0.302, 0.8182], ["O", 0.0201, 0.524, 0.6202], ["Zn", 0.5473, 0.5337, 0.6964], ["Zn", 0.5218, 0.8587, 0.6408], ["Zn", 0.4983, 0.8389, 0.952], ["O", 0.975, 0.1514, 0.8646], ["Zn", 0.7265, 0.4376, 0.728], ["Zn", 0.437, 0.2676, 0.827], ["Zn", 0.8279, 0.537, 0.6521], ["Zn", 0.2671, 0.5481, 0.865], ["Zn", 0.7189, 0.149, 0.7486], ["O", 0.6611, 0.8313, 0.9613], ["O", 0.0046, 0.0128, 0.6241], ["O", 0.4915, 0.4969, 0.6189], ["Zn", 0.9012, 0.9711, 0.8423], ["O", 0.8414, 0.1932, 0.6185], ["O", 0.8316, 0.8936, 0.7639], ["O", 0.2881, 0.2449, 0.6741], ["O", 0.6675, 0.3353, 0.9585], ["O", 0.6558, 0.0305, 0.7852], ["Zn", 0.8953, 0.8006, 0.7014], ["O", 0.3891, 0.0836, 0.7257], ["O", 0.6107, 0.9726, 0.7274], ["O", 0.1531, 0.1801, 0.9182], ["Ti", 0.7933, 0.4283, 0.8451], ["Zn", 0.8372, 0.0277, 0.6355], ["Ti", 0.9417, 0.3539, 0.695], ["O", 0.7135, 0.058, 0.6613], ["Zn", 0.1575, 0.1847, 0.879], ["Ti", 0.7307, 0.6971, 0.755], ["O", 0.3701, 0.6295, 0.8102]]}, "structure_after_r2scan": {"lattice_angstrom": [[9.567, 5.524, 0.0], [-9.567, 5.524, 0.0], [0.0, 0.0, 48.172]], "sites_fractional": [["Ga", 0.0017, 0.5041, 0.5826], ["Ga", 0.1694, 0.8369, 0.5828], ["Ga", 0.0003, 0.0019, 0.5838], ["Ga", 0.1683, 0.3349, 0.5824], ["Ga", 0.3353, 0.6673, 0.5828], ["Ga", 0.3354, 0.1668, 0.5833], ["Ga", 0.4964, 0.498, 0.581], ["Ga", 0.6667, 0.832, 0.5831], ["Ga", 0.5047, 0.0034, 0.5821], ["Ga", 0.6669, 0.3323, 0.5816], ["Ga", 0.8321, 0.664, 0.582], ["Ga", 0.8336, 0.172, 0.5812], ["N", 0.1699, 0.6709, 0.5695], ["N", 0.3358, 0.0016, 0.5694], ["N", 0.167, 0.1661, 0.57], ["N", 0.3318, 0.5009, 0.5685], ["N", 0.5021, 0.8341, 0.5695], ["N", 0.4995, 0.3326, 0.5689], ["N", 0.6659, 0.6664, 0.5691], ["N", 0.834, 0.001, 0.5702], ["N", 0.6675, 0.1681, 0.5678], ["N", 0.8337, 0.4996, 0.5689], ["N", 0.0004, 0.8354, 0.5701], ["N", 0.0031, 0.3371, 0.569], ["Ga", 0.1673, 0.6673, 0.5289], ["Ga", 0.3338, 0.0003, 0.5288], ["Ga", 0.1668, 0.1665, 0.529], ["Ga", 0.3328, 0.5003, 0.5283], ["Ga", 0.5003, 0.8334, 0.5289], ["Ga", 0.4998, 0.3328, 0.5285], ["Ga", 0.6667, 0.6669, 0.5286], ["Ga", 0.8335, 0.9999, 0.529], ["Ga", 0.6666, 0.1668, 0.528], ["Ga", 0.8335, 0.4998, 0.5285], ["Ga", 0.0003, 0.8339, 0.529], ["Ga", 0.0008, 0.3343, 0.5286], ["N", 0.0, 0.5, 0.5152], ["N", 0.1667, 0.8333, 0.5152], ["N", 0.0, 0.0, 0.5152], ["N", 0.1667, 0.3333, 0.5152], ["N", 0.3333, 0.6667, 0.5152], ["N", 0.3333, 0.1667, 0.5152], ["N", 0.5, 0.5, 0.5152], ["N", 0.6667, 0.8333, 0.5152], ["N", 0.5, 0.0, 0.5152], ["N", 0.6667, 0.3333, 0.5152], ["N", 0.8333, 0.6667, 0.5152], ["N", 0.8333, 0.1667, 0.5152], ["Ga", 0.0, 0.5, 0.4746], ["Ga", 0.1667, 0.8333, 0.4746], ["Ga", 0.0, 0.0, 0.4746], ["Ga", 0.1667, 0.3333, 0.4746], ["Ga", 0.3333, 0.6667, 0.4746], ["Ga", 0.3333, 0.1667, 0.4746], ["Ga", 0.5, 0.5, 0.4746], ["Ga", 0.6667, 0.8333, 0.4746], ["Ga", 0.5, 0.0, 0.4746], ["Ga", 0.6667, 0.3333, 0.4746], ["Ga", 0.8333, 0.6667, 0.4746], ["Ga", 0.8333, 0.1667, 0.4746], ["N", 0.1667, 0.6667, 0.4613], ["N", 0.3333, 1.0, 0.4613], ["N", 0.1667, 0.1667, 0.4613], ["N", 0.3333, 0.5, 0.4613], ["N", 0.5, 0.8333, 0.4613], ["N", 0.5, 0.3333, 0.4613], ["N", 0.6667, 0.6667, 0.4613], ["N", 0.8333, 1.0, 0.4613], ["N", 0.6667, 0.1667, 0.4613], ["N", 0.8333, 0.5, 0.4613], ["N", 0.0, 0.8333, 0.4613], ["N", 1.0, 0.3333, 0.4613], ["Ga", 0.1667, 0.6667, 0.4207], ["Ga", 0.3333, 1.0, 0.4207], ["Ga", 0.1667, 0.1667, 0.4207], ["Ga", 0.3333, 0.5, 0.4207], ["Ga", 0.5, 0.8333, 0.4207], ["Ga", 0.5, 0.3333, 0.4207], ["Ga", 0.6667, 0.6667, 0.4207], ["Ga", 0.8333, 1.0, 0.4207], ["Ga", 0.6667, 0.1667, 0.4207], ["Ga", 0.8333, 0.5, 0.4207], ["Ga", 0.0, 0.8333, 0.4207], ["Ga", 1.0, 0.3333, 0.4207], ["N", 0.0, 0.5, 0.4074], ["N", 0.1667, 0.8333, 0.4074], ["N", 0.0, 0.0, 0.4074], ["N", 0.1667, 0.3333, 0.4074], ["N", 0.3333, 0.6667, 0.4074], ["N", 0.3333, 0.1667, 0.4074], ["N", 0.5, 0.5, 0.4074], ["N", 0.6667, 0.8333, 0.4074], ["N", 0.5, 0.0, 0.4074], ["N", 0.6667, 0.3333, 0.4074], ["N", 0.8333, 0.6667, 0.4074], ["N", 0.8333, 0.1667, 0.4074], ["Ga", 0.0, 0.5, 0.3668], ["Ga", 0.1667, 0.8333, 0.3668], ["Ga", 0.0, 0.0, 0.3668], ["Ga", 0.1667, 0.3333, 0.3668], ["Ga", 0.3333, 0.6667, 0.3668], ["Ga", 0.3333, 0.1667, 0.3668], ["Ga", 0.5, 0.5, 0.3668], ["Ga", 0.6667, 0.8333, 0.3668], ["Ga", 0.5, 0.0, 0.3668], ["Ga", 0.6667, 0.3333, 0.3668], ["Ga", 0.8333, 0.6667, 0.3668], ["Ga", 0.8333, 0.1667, 0.3668], ["N", 0.1667, 0.6667, 0.3535], ["N", 0.3333, 1.0, 0.3535], ["N", 0.1667, 0.1667, 0.3535], ["N", 0.3333, 0.5, 0.3535], ["N", 0.5, 0.8333, 0.3535], ["N", 0.5, 0.3333, 0.3535], ["N", 0.6667, 0.6667, 0.3535], ["N", 0.8333, 1.0, 0.3535], ["N", 0.6667, 0.1667, 0.3535], ["N", 0.8333, 0.5, 0.3535], ["N", 0.0, 0.8333, 0.3535], ["N", 1.0, 0.3333, 0.3535], ["H", 0.3333, 1.0, 0.3323], ["H", 0.1667, 0.1667, 0.3323], ["H", 0.3333, 0.5, 0.3323], ["H", 0.5, 0.8333, 0.3323], ["H", 0.6667, 0.6667, 0.3323], ["H", 0.6667, 0.1667, 0.3323], ["H", 0.8333, 0.5, 0.3323], ["H", 0.0, 0.8333, 0.3323], ["H", 1.0, 0.3333, 0.3323], ["Ga", 0.0039, 0.5024, 0.0016], ["Ga", 0.1668, 0.8322, 0.001], ["Ga", 0.9969, 0.9991, 0.9998], ["Ga", 0.1655, 0.3339, 0.9988], ["Ga", 0.332, 0.6648, 0.9997], ["Ga", 0.3317, 0.164, 0.9983], ["Ga", 0.4978, 0.4979, 0.9999], ["Ga", 0.6675, 0.8311, 0.9997], ["Ga", 0.5008, 0.0015, 0.9997], ["Ga", 0.6649, 0.3324, 0.9981], ["Ga", 0.8324, 0.6651, 0.0013], ["Ga", 0.8347, 0.1663, 0.0014], ["N", 0.1691, 0.6684, 0.0143], ["N", 0.3331, 0.0001, 0.013], ["N", 0.1661, 0.1666, 0.0121], ["N", 0.331, 0.4982, 0.0131], ["N", 0.5003, 0.8331, 0.0128], ["N", 0.4986, 0.3289, 0.0127], ["N", 0.6659, 0.6645, 0.0134], ["N", 0.832, 0.9982, 0.0137], ["N", 0.6677, 0.1684, 0.0128], ["N", 0.8321, 0.4972, 0.0131], ["N", 0.9987, 0.8339, 0.0135], ["N", 0.0023, 0.3348, 0.0139], ["Ga", 0.1676, 0.6672, 0.0543], ["Ga", 0.3336, 0.0006, 0.0535], ["Ga", 0.1671, 0.1672, 0.0531], ["Ga", 0.3327, 0.4996, 0.0535], ["Ga", 0.5, 0.8333, 0.0534], ["Ga", 0.4999, 0.3323, 0.0532], ["Ga", 0.6663, 0.6664, 0.0538], ["Ga", 0.8331, 0.9994, 0.0539], ["Ga", 0.6667, 0.1674, 0.0535], ["Ga", 0.8325, 0.4989, 0.0537], ["Ga", 0.9998, 0.8338, 0.0539], ["Ga", 0.0011, 0.3337, 0.0541], ["N", 0.0, 0.5, 0.0672], ["N", 0.1667, 0.8333, 0.0672], ["N", 0.0, 0.0, 0.0672], ["N", 0.1667, 0.3333, 0.0672], ["N", 0.3333, 0.6667, 0.0672], ["N", 0.3333, 0.1667, 0.0672], ["N", 0.5, 0.5, 0.0672], ["N", 0.6667, 0.8333, 0.0672], ["N", 0.5, 0.0, 0.0672], ["N", 0.6667, 0.3333, 0.0672], ["N", 0.8333, 0.6667, 0.0672], ["N", 0.8333, 0.1667, 0.0672], ["Ga", 0.0, 0.5, 0.1078], ["Ga", 0.1667, 0.8333, 0.1078], ["Ga", 0.0, 0.0, 0.1078], ["Ga", 0.1667, 0.3333, 0.1078], ["Ga", 0.3333, 0.6667, 0.1078], ["Ga", 0.3333, 0.1667, 0.1078], ["Ga", 0.5, 0.5, 0.1078], ["Ga", 0.6667, 0.8333, 0.1078], ["Ga", 0.5, 0.0, 0.1078], ["Ga", 0.6667, 0.3333, 0.1078], ["Ga", 0.8333, 0.6667, 0.1078], ["Ga", 0.8333, 0.1667, 0.1078], ["N", 0.1667, 0.6667, 0.1211], ["N", 0.3333, 1.0, 0.1211], ["N", 0.1667, 0.1667, 0.1211], ["N", 0.3333, 0.5, 0.1211], ["N", 0.5, 0.8333, 0.1211], ["N", 0.5, 0.3333, 0.1211], ["N", 0.6667, 0.6667, 0.1211], ["N", 0.8333, 1.0, 0.1211], ["N", 0.6667, 0.1667, 0.1211], ["N", 0.8333, 0.5, 0.1211], ["N", 0.0, 0.8333, 0.1211], ["N", 1.0, 0.3333, 0.1211], ["Ga", 0.1667, 0.6667, 0.1617], ["Ga", 0.3333, 1.0, 0.1617], ["Ga", 0.1667, 0.1667, 0.1617], ["Ga", 0.3333, 0.5, 0.1617], ["Ga", 0.5, 0.8333, 0.1617], ["Ga", 0.5, 0.3333, 0.1617], ["Ga", 0.6667, 0.6667, 0.1617], ["Ga", 0.8333, 1.0, 0.1617], ["Ga", 0.6667, 0.1667, 0.1617], ["Ga", 0.8333, 0.5, 0.1617], ["Ga", 0.0, 0.8333, 0.1617], ["Ga", 1.0, 0.3333, 0.1617], ["N", 0.0, 0.5, 0.175], ["N", 0.1667, 0.8333, 0.175], ["N", 0.0, 0.0, 0.175], ["N", 0.1667, 0.3333, 0.175], ["N", 0.3333, 0.6667, 0.175], ["N", 0.3333, 0.1667, 0.175], ["N", 0.5, 0.5, 0.175], ["N", 0.6667, 0.8333, 0.175], ["N", 0.5, 0.0, 0.175], ["N", 0.6667, 0.3333, 0.175], ["N", 0.8333, 0.6667, 0.175], ["N", 0.8333, 0.1667, 0.175], ["Ga", 0.0, 0.5, 0.2157], ["Ga", 0.1667, 0.8333, 0.2157], ["Ga", 0.0, 0.0, 0.2157], ["Ga", 0.1667, 0.3333, 0.2157], ["Ga", 0.3333, 0.6667, 0.2157], ["Ga", 0.3333, 0.1667, 0.2157], ["Ga", 0.5, 0.5, 0.2157], ["Ga", 0.6667, 0.8333, 0.2157], ["Ga", 0.5, 0.0, 0.2157], ["Ga", 0.6667, 0.3333, 0.2157], ["Ga", 0.8333, 0.6667, 0.2157], ["Ga", 0.8333, 0.1667, 0.2157], ["N", 0.1667, 0.6667, 0.2289], ["N", 0.3333, 1.0, 0.2289], ["N", 0.1667, 0.1667, 0.2289], ["N", 0.3333, 0.5, 0.2289], ["N", 0.5, 0.8333, 0.2289], ["N", 0.5, 0.3333, 0.2289], ["N", 0.6667, 0.6667, 0.2289], ["N", 0.8333, 1.0, 0.2289], ["N", 0.6667, 0.1667, 0.2289], ["N", 0.8333, 0.5, 0.2289], ["N", 0.0, 0.8333, 0.2289], ["N", 1.0, 0.3333, 0.2289], ["H", 0.3333, 1.0, 0.2501], ["H", 0.1667, 0.1667, 0.2501], ["H", 0.3333, 0.5, 0.2501], ["H", 0.5, 0.8333, 0.2501], ["H", 0.6667, 0.6667, 0.2501], ["H", 0.6667, 0.1667, 0.2501], ["H", 0.8333, 0.5, 0.2501], ["H", 0.0, 0.8333, 0.2501], ["H", 1.0, 0.3333, 0.2501], ["O", 0.8888, 0.1608, 0.7605], ["Ti", 0.6842, 0.9568, 0.6963], ["Zn", 0.1466, 0.9959, 0.9401], ["O", 0.3226, 0.1495, 0.959], ["Ti", 0.985, 0.1583, 0.9392], ["O", 0.835, 0.6554, 0.9622], ["Zn", 0.1807, 0.5137, 0.9425], ["O", 0.9458, 0.7192, 0.6709], ["O", 0.0029, 0.4745, 0.7722], ["Zn", 0.9948, 0.8276, 0.6369], ["O", 0.3911, 0.2847, 0.7901], ["Zn", 0.1908, 0.3223, 0.6944], ["O", 0.8296, 0.2977, 0.8729], ["O", 0.3555, 0.5173, 0.6809], ["O", 0.8425, 0.9419, 0.7014], ["O", 0.6547, 0.3146, 0.6196], ["Ti", 0.821, 0.1236, 0.8877], ["O", 0.9094, 0.5172, 0.9187], ["O", 0.5899, 0.323, 0.8525], ["Zn", 0.0588, 0.6707, 0.696], ["O", 0.7304, 0.6724, 0.911], ["Zn", 0.8943, 0.717, 0.8868], ["Zn", 0.9316, 0.0357, 0.736], ["O", 0.3327, 0.6672, 0.9613], ["O", 0.9039, 0.4827, 0.714], ["Ti", 0.0425, 0.3391, 0.7588], ["Zn", 0.0026, 0.3512, 0.6363], ["Zn", 0.4646, 0.2478, 0.7562], ["Zn", 0.6535, 0.6495, 0.6364], ["Zn", 0.7975, 0.8365, 0.9357], ["O", 0.6509, 0.0201, 0.8739], ["O", 0.1407, 0.8203, 0.9632], ["Zn", 0.3993, 0.1879, 0.6972], ["Zn", 0.4006, 0.9212, 0.7263], ["O", 0.1646, 0.5262, 0.9017], ["Zn", 0.1641, 0.9651, 0.7448], ["O", 0.0427, 0.7826, 0.7265], ["Zn", 0.9777, 0.6941, 0.8307], ["Zn", 0.6449, 0.5009, 0.9407], ["O", 0.3348, 0.1624, 0.622], ["O", 0.0198, 0.2759, 0.6709], ["Zn", 0.7998, 0.4117, 0.7855], ["O", 0.1408, 0.5811, 0.6751], ["O", 0.0926, 0.4368, 0.8462], ["O", 0.9389, 0.2786, 0.915], ["O", 0.4777, 0.411, 0.9116], ["Zn", 0.4448, 0.2738, 0.8845], ["O", 0.8276, 0.6635, 0.6203], ["O", 0.0883, 0.3706, 0.7219], ["Zn", 0.3543, 0.9998, 0.641], ["Zn", 0.5516, 0.5917, 0.8942], ["Ti", 0.9791, 0.456, 0.8907], ["O", 0.1717, 0.3411, 0.7816], ["Zn", 0.1771, 0.6785, 0.6381], ["Zn", 0.5281, 0.713, 0.8316], ["O", 0.9488, 0.8204, 0.8529], ["Zn", 0.3775, 0.4613, 0.7896], ["Zn", 0.1754, 0.1731, 0.6407], ["Ti", 0.7819, 0.9725, 0.7914], ["O", 0.6915, 0.6594, 0.7173], ["Zn", 0.5001, 0.3333, 0.6401], ["O", 0.8662, 0.1874, 0.9639], ["Zn", 0.6106, 0.106, 0.814], ["O", 0.1234, 0.1177, 0.7415], ["O", 0.3431, 0.6673, 0.6217], ["O", 0.4498, 0.1202, 0.9026], ["O", 0.5096, 0.1635, 0.6653], ["Ti", 0.667, 0.1915, 0.6462], ["O", 0.798, 0.181, 0.7092], ["O", 0.4357, 0.0524, 0.8311], ["O", 0.4893, 0.4789, 0.9629], ["Zn", 0.3308, 0.3261, 0.9417], ["O", 0.9856, 0.0048, 0.9609], ["O", 0.9495, 0.0902, 0.8096], ["Zn", 0.8479, 0.3458, 0.9468], ["O", 0.0181, 0.5193, 0.9632], ["O", 0.8448, 0.017, 0.9161], ["O", 0.505, 0.0025, 0.9614], ["O", 0.6706, 0.8281, 0.6226], ["O", 0.1711, 0.8453, 0.6219], ["O", 0.5426, 0.5817, 0.7691], ["O", 0.2999, 0.7264, 0.7207], ["Zn", 0.1716, 0.158, 0.7824], ["O", 0.5197, 0.0128, 0.6202], ["Zn", 0.9655, 0.2539, 0.8306], ["O", 0.16, 0.3329, 0.9592], ["O", 0.0248, 0.8148, 0.9177], ["Zn", 0.9899, 0.6164, 0.7496], ["O", 0.1504, 0.728, 0.8161], ["O", 0.1708, 0.3342, 0.6212], ["O", 0.7981, 0.5698, 0.7601], ["O", 0.2976, 0.2302, 0.8572], ["O", 0.4578, 0.6336, 0.8681], ["O", 0.5201, 0.3576, 0.7194], ["O", 0.3449, 0.8386, 0.6646], ["Ti", 0.3336, 0.6885, 0.6872], ["Zn", 0.5061, 0.064, 0.871], ["Zn", 0.3319, 0.4973, 0.6398], ["O", 0.8133, 0.3486, 0.6637], ["O", 0.7084, 0.852, 0.8214], ["Zn", 0.4916, 0.1465, 0.9414], ["O", 0.5432, 0.7893, 0.6813], ["O", 0.6585, 0.2744, 0.7599], ["O", 0.1811, 0.9872, 0.7857], ["O", 0.9186, 0.5575, 0.8671], ["Zn", 0.2624, 0.9222, 0.8112], ["O", 0.63, 0.5026, 0.6629], ["Zn", 0.1811, 0.5761, 0.8154], ["Ti", 0.9914, 0.6794, 0.9438], ["O", 0.8125, 0.5228, 0.8177], ["O", 0.7912, 0.2703, 0.8192], ["O", 0.0121, 0.5166, 0.6206], ["Zn", 0.5306, 0.5163, 0.6961], ["Zn", 0.5112, 0.8484, 0.6412], ["Zn", 0.4987, 0.8338, 0.9518], ["O", 0.9534, 0.1216, 0.8639], ["Zn", 0.7149, 0.4192, 0.7277], ["Zn", 0.4145, 0.2308, 0.827], ["Zn", 0.8185, 0.5256, 0.6524], ["Zn", 0.2642, 0.5199, 0.8669], ["Zn", 0.6983, 0.1295, 0.7492], ["O", 0.6606, 0.8251, 0.9615], ["O", 0.9964, 0.0043, 0.6245], ["O", 0.4833, 0.4904, 0.6192], ["Zn", 0.9009, 0.9484, 0.8404], ["O", 0.8335, 0.1847, 0.6192], ["O", 0.8049, 0.8685, 0.7634], ["O", 0.2648, 0.2175, 0.6765], ["O", 0.6665, 0.33, 0.9582], ["O", 0.6398, 0.0076, 0.7856], ["Zn", 0.8774, 0.7808, 0.7021], ["O", 0.3628, 0.0664, 0.7306], ["O", 0.5884, 0.9592, 0.7268], ["O", 0.1421, 0.1662, 0.9179], ["Ti", 0.7739, 0.396, 0.8455], ["Zn", 0.8288, 0.0196, 0.6364], ["Ti", 0.9295, 0.3372, 0.6954], ["O", 0.6978, 0.0436, 0.6615], ["Zn", 0.1388, 0.1658, 0.8785], ["Ti", 0.7072, 0.6714, 0.7551], ["O", 0.3599, 0.5924, 0.8132]]}, "definitions": "The barrier for holes is the channel's valence edge less the insulator's, and that for electrons is the insulator's conduction edge less the channel's. By our own rule, the glass's valence edge passes over one filled level for every 20 anions, which in oxides usually puts it 0.2 to 0.7 eV under the highest, and with nitrogen can put it further. Its conduction edge passes over up to as many empty levels that are spread over fewer than ten atoms.", "run_times": ["r²SCAN and HSE06 on the channel's crystal (4 atoms): 11 s on 16 vCPUs (Intel Xeon).", "melt, quench and vibrations of the glass with PET-MAD, 6 runs (132 atoms): 2,173 to 2,420 s each on 4 vCPUs (AMD EPYC).", "r²SCAN relaxation of the glass in the DFT code, 6 runs (132 atoms): 250 to 1,624 s each on 16 vCPUs (AMD EPYC, Intel Xeon).", "levels of the glass in the DFT code, once with HSE06 and twice with dielectric-dependent PBE0, 6 runs (132 atoms): 538 to 2,288 s each on 16 vCPUs (AMD EPYC, Intel Xeon).", "melt and quench of the insulator on the channel with PET-MAD, 10 runs (309 atoms): 741 to 1,540 s each on 16 vCPUs (AMD EPYC, Intel Xeon).", "r²SCAN relaxation of the stack in the DFT code, 10 runs (399 atoms): 475 to 1,483 s each on 16 vCPUs (AMD EPYC, Intel Xeon)."]}